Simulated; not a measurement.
{"formula": "ZnMnTeSe", "space_group": "R3m", "property": "magnetocrystalline anisotropy and orbital moments", "method": {"name": "r²SCAN with spin–orbit coupling, in the projected form, by second variation", "program": "dft", "known_error": "On insulators with first-row d³ or high-spin d⁵ ions in our tests, it missed the measured anisotropy by up to 0.35 meV per magnetic atom. On eight of those in the DFT code, second variation missed by up to 0.13 meV, which was half of that crystal's measured value, and gave the wrong sign for one with a tiny anisotropy. r²SCAN has no unique form for spins that can tilt. On 60 random magnets with small cells, in the DFT code but with older PAW data and coarser k-meshes, the spin–orbit part in its multicollinear form, which we trust less, differed from the projected form's by a median of 21%, and had the other sign for 6. In the projected form, second variation came within 10% of self-consistent runs for 56 of the 58 of those that had both."}, "notes": ["These values belong to the calculated collinear order, which may well not be the real one, and another order would have others.", "The anisotropy is for 0 K, and includes the dipolar energy. We haven't tested the orbital moments against measurements.", "The remaining notes are on the crystal's structure and ground state.", "Without a U, the gap in r²SCAN+rVV10 of a compound with moments on an open d shell can be several times too narrow.", "With spin–orbit coupling a gap in r²SCAN+rVV10 is usually too narrow, so it needn't be nearer the real one than the gap without.", "r²SCAN+rVV10 can choose the wrong magnetic order, or give one to a crystal that really has none."], "caution": "The crystal's structure or ground state is in some doubt; see the notes after the results.", "structure": {"cell": {"a": 4.222, "c": 20.557}, "sites": [["Zn", "3a", 0, 0, 0], ["Mn", "3a", 0, 0, 0.4881], ["Te", "3a", 0, 0, 0.6211], ["Se", "3a", 0, 0, 0.1193]], "relaxed_in": "r²SCAN+rVV10", "starting_structure": "a calculated one from the Alexandria database"}, "values": {"anisotropy_constant_MJ_per_m3": 0.13, "anisotropy_energy_meV_per_magnetic_atom": 0.086, "easy_axis": "b", "hard_axis": "[1 0.50 −0.32]", "direction_is_clear_of_the_known_error": false, "orbital_moments_μB": {"spins along b": {"Mn": 0.018}, "spins along [1 0.50 0.10]": {"Mn": 0.016}}}, "ground_state": {"method": "r²SCAN+rVV10", "program": "dft", "energy_above_hull_meV_per_atom": 37, "magnetic_order": "antiferromagnetic"}, "notes_on_the_results": {"notes": ["In the calculated order, spins are opposed in 2/3 of the Mn–Mn pairs at 4.22 Å. The real crystal's pattern can be another.", "Spin–orbit coupling is added to the collinear state by second variation. In r²SCAN the spin moments within atomic spheres are Mn ±4.28 μB. Without spin–orbit coupling, and on a rough k-mesh, the gap is about 1.9 eV.", "The easiest direction comes out as b. Spins along [1 0.50 0.10] cost 0.086 meV per magnetic atom more, and along [1 0.50 −0.32], the hardest, 0.148. The barrier between the first two is K = 0.130 MJ/m³. In our tests on insulators semilocal functionals have missed by as much as this K, so which direction is easiest is in some doubt. The order has less symmetry than the crystal, and this is for the domain whose spins are reversed by the shortest step along [110] and kept by that along b.", "In meV per magnetic atom, the energy along [1 0.50 0.10] less that along b is made of +0.021 from spin–orbit coupling in second variation and +0.065 from the dipolar fields between the atoms (without a sample's shape). Half the change in each element's spin–orbit energy is Zn −0.001, Mn +0.013, Te +0.035, Se −0.026. That splits what two elements cause together equally between them, and would add up to the first part if second order were exact.", "Orbital moments are means over a site's atoms, projected on orthogonalised (Löwdin) atomic orbitals, in second variation, and positive where parallel to the atom's spin.", "The dipolar part is summed over the spin density of the run without spin–orbit coupling. It leaves out each atom's field on itself, taking an atom to be all the points that lie nearest to it. With touching spheres as the atoms, it would be +0.064 meV per magnetic atom, in place of +0.065.", "In its projected form, r²SCAN sees the spin density only along the direction that is being tested, so a tilt of the spins away from that direction has no exchange field.", "The finest k-mesh has 384 points, with a smearing of 0.05 eV. The directions are compared by their free energies at that smearing. The PAW data and the cutoff, of 528 eV, are the defaults of the DFT code.", "The remaining notes are on the crystal's structure and ground state.", "A non-collinear magnetic order, of which none was calculated, is likely to be lower.", "In its magnetic order, a distortion strains the crystal by up to 0.3%, which is averaged out in the structure that is given."]}, "run_times": {"this_property": ["r²SCAN single point (8 atoms, 48 k-points, spin-polarised): 13 s on 4 vCPUs (Intel Xeon).", "NumPy and SciPy, dipolar sum over the spin density: 4 s on 4 vCPUs (Intel Xeon).", "r²SCAN single point with force-theorem magnetic anisotropy, continued from the converged state, 2 runs (8 atoms, 48 k-points, spin-polarised): 53 s and 2.7 min (384-point k-mesh for the non-self-consistent bands) on 4 vCPUs (Intel Xeon).", "Together these used 15 vCPU-minutes."]}}